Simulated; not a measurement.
{"formula": "SrAgAu2Al", "space_group": "I-4m2", "property": "optical response and colour of a metal", "method": {"name": "r²SCAN", "program": "dft", "known_error": "In our tests on 21 metals, its reflectance near 633 nm missed the measured one by 4 percentage points in the median, but by 19 to 28 in copper, TiN and AuAl₂, and in an earlier test by 38 in VN."}, "notes": ["The spectrum is that of independent particles, without local fields or spin–orbit coupling. The free electrons' damping isn't calculated, but taken as 0.1 eV. The transitions between bands are smeared by 0.1 eV, and their lifetimes, which would smooth peaks and dips, are left out.", "A reflectance is a flat surface's at normal incidence, and the colour is that of its mirror reflection in daylight. They and ε are means over polarisations. The film is free-standing and has that mean ε, and the sunlight is AM1.5G. The sphere is far smaller than the wavelength, and a value for a range is a mean over photon energy.", "r²SCAN puts the filled d bands of Ag and Au too high, so any transitions from them begin too low, in a true metal by some tenths of an eV.", "The lowest plasmon is taken as the first energy at which ε₁ rises through zero with an ε₂ under 2, or under 5 if that zero is sharp."], "structure": {"cell": {"a": 4.25, "c": 12.307}, "sites": [["Sr", "2a", 0, 0, 0], ["Ag", "2c", 0, 0.5, 0.25], ["Au", "4e", 0, 0, 0.3872], ["Al", "2d", 0, 0.5, 0.75]], "relaxed_in": "r²SCAN", "starting_structure": "a calculated one from the Alexandria database"}, "values": {"unscreened_plasma_energy_of_free_electrons_eV": 5.62, "least_unscreened_plasma_energy_over_polarisations_eV": 4.77, "polarisation_of_plasmon_and_onset": "across c", "lowest_plasmon_eV": null, "interband_onset_eV": null, "reflectance_percent": {"450 nm": 69, "550 nm": 74, "633 nm": 74, "650 nm": 74}, "permittivity_at_633_nm": {"ε1": -17, "ε2": 14}, "interband_ε2": {"0.5 eV": 44, "0.75 eV": 44, "1 eV": 40, "1.25 eV": 24, "1.5 eV": 20, "2 eV": 12, "3 eV": 3.6, "5 eV": 4.4}, "plasmonic_quality_−ε1/ε2_at_633_nm": 1.3, "colour_CIELAB": {"L*": 89, "a*": -2, "b*": 3, "C*": 4}, "sunlight_absorbed_by_an_opaque_piece_percent": 28, "daylight_through_a_10_nm_film_percent": 34, "width_of_hyperbolic_range_eV": 0.0, "absorption_of_a_small_sphere_in_water_um2_per_um3": {"400 to 700 nm": 30, "700 to 1350 nm": 4.6}, "mean_interband_ε2_from_800_to_2500_nm": 35}, "ground_state": {"method": "r²SCAN", "program": "dft", "energy_above_hull_meV_per_atom": 94, "magnetic_order": "none"}, "notes_on_the_results": {"notes": ["The free electrons' plasma energy is 5.62 eV (6.0 across c and 4.8 along c). The plasmon is given for light polarised across c, where the crystal conducts best. That polarisation's ε₁ first rises through zero at 4.26 eV, but with an ε₂ of 3.6 that is too damped to count as a plasmon. With such a loss a zero counts only if its width is under a fifth of its energy, and this one's width is 1.87 eV. That polarisation has no plasmon up to 23 eV. By axis, the lowest plasmons are: none under 8 eV (a zero at 4.26 eV is too damped) across c and 7.62 eV (a zero at 0.66 eV is too damped) along c.", "Up to 8 eV, the mean ε₂ of the transitions between bands has a local peak of 4.9 at 4.5 eV. For light polarised across c, the ε₂ of the transitions between bands is already over 1 at 0.3 eV, the lowest energy that is looked at, so no onset is given.", "At 633 nm, by axis, ε is −12 + 12i across c and −28 + 16i along c. Depending on the polarisation, it reflects 69% across c and 84% along c, a contrast of 15 points.", "Between 0.5 and 5 eV, a small sphere of it in water absorbs with its most prominent peak at 3.12 eV, where its cross-section for each volume is 96 μm² per μm³ and ε is −3.1 + 2.6i for the polarisation that absorbs most. The sphere's plasmon needs ε₁ near −3.5 and a small ε₂.", "From 4.27 eV to 5.31 eV, ε₁ is negative for one polarisation and positive for another, and that is the widest of several such stretches. But to count as hyperbolic it has to be larger in size than ε₂ in both, and no such range is 0.05 eV wide. Within that stretch it comes nearest at 4.44 eV, where ε is 0.54 + 4.1i across c and −1.9 + 6.2i along c."]}, "run_times": {"this_property": ["r²SCAN single point with independent-particle optics (5 atoms, 576 k-points, 74 bands, k·p interpolation between the k-points): 63 s on 4 vCPUs (Intel Xeon)."]}}